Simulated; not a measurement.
{"material": "amorphous Nb₂O₅", "defect": "Pb in place of Nb", "method": "These results are calculated by density functional theory, in the hybrid HSE06 unless a key names another functional. The film is modelled by 6 periodic cells, with no surface, which were chosen from 8 for a low energy and a wide gap. First the learned potential PET-MAD-S 1.6 quenched them from the melt at about 60 K/ps, with springs to keep hot anions from pairing. r²SCAN then aged each by keeping whichever of over 100 local disturbances lowered it, and r²SCAN+rVV10 relaxed it to zero stress. Plain r²SCAN then relaxed its atoms once more. Each site is a random Nb atom of a cell. The film only relaxes about the defect, and isn't melted or annealed with it, so an impurity that was there during growth may be bonded otherwise. Our plane-wave PAW DFT code relaxed each charge at fixed volume and spin, first in r²SCAN (500 eV) from distorted starts and from the neighbouring charges' structures, and then in HSE06 (450 eV) from the best of those, at Γ. Spin–orbit coupling and zero-point motion are left out. Charged cells have Kumagai and Oba's correction, and vertical levels that of Gake et al., both in our own code, with the film's dielectric constants from perturbation theory in r²SCAN, at Γ in one to three of its cells.", "known_error": "In our tests, mostly on vacancies, H and main-group guests in oxides and nitrides, a site's thermodynamic level in HSE06 moved by 0.05 eV in VASP at the same structures (root mean square), by 0.2 in a cell four times as large, and by 0.2 with 60% more starts, which moved a mean of six sites by 0.1. Most hardly moved, and a few by 1 eV or more. Those starts moved HSE06's vertical levels by 0.4 eV, and formation energies in both HSE06 and r²SCAN by 0.2, apart from two sites in Si₃N₄. Where we compared them, HSE06's gaps of such cells lay from about 1.5 eV under measured ones (SiO₂ and AlN) to about 1 over (Nb₂O₅), so whether a level near an edge is in a real film's gap isn't settled.", "check_against_measurements": "In HSE06, eleven vertical levels in amorphous oxides were 0.9 eV from measured absorption, photoemission and detrapping energies (root mean square), which misses our bar of 0.6, though an absorption also has the attraction that these leave out. The error in a change was 1.2 eV, against 2.1 for predicting none. HSE06's thermodynamic levels in two silicate glasses failed against redox potentials in melts: under 80% of pairs were in order, and changes were worse than predicting none. A melt compensates each charge and these cells don't, and the errors follow the defect's charge, by about 1 eV for each unit.", "warnings": ["Some of these results are doubtful; see the notes after them."], "definitions": "A level is the Fermi level at which two relaxed charges are equal in energy, whatever barrier lies between them. A vertical level keeps the atoms of its first charge, and has no attraction between electron and hole. Each method's edges are its own highest filled and lowest empty levels of the same cell with nothing added. They can be tail states, and they and the film's own traps can lie on the miscoordinated atoms that a fast quench leaves. U is the level at which a charge gains an electron less that at which it loses one. It is given only at sites where every carrier is on or beside the defect, and the spin on the Pb changes in both steps with no bond between anions made or broken, so its mean needn't be the difference of the mean levels. A carrier counts as spread if under about half of it lies in a sphere of 15 atoms' volume. So small a cell can't hold a shallow, hydrogen-like state. A state with no unpaired electron is spin-restricted. Each method has its own state of each charge, which is the lowest that it found, except that one with a spread carrier has to be 0.7 eV lower to count, and one with a carrier trapped elsewhere 0.5 eV. Charges that weren't tried can be lower, as the film itself can trap further carriers. A bond is any contact within 0.45 Å of the covalent radii's sum that no third atom bridges at over 80°. Formation energies have the Fermi level at the method's own valence edge, and exchange atoms with fcc Pb and bcc Nb. They leave out what the glass itself gained, where undoing the defect shows a gain. If the Pb held all the change, its formal valence would be the charge plus 5. An atom's spin or share is that in its Voronoi cell.", "charges_tried": ["0", "−1", "−2", "−3"], "site": "2 of 6", "place_angstrom": [0.56, 8.46, 0.79], "bonds_of_the_Nb_that_was_there_in_r2scan": "O at 1.91, O at 1.93, O at 1.98, O at 2.05, O at 2.05, O at 2.09, O at 2.36 Å", "the_host_cells_atoms_by_number_of_bonds_in_r2scan": {"Nb": {"4": 1, "5": 5, "6": 20, "7": 4}, "O": {"2": 50, "3": 23, "4": 2}}, "structure_before_relaxing_made_from_the_r2scan_host": {"lattice_angstrom": [[11.391, -0.51, 0.042], [-0.488, 11.584, 0.526], [0.043, 0.534, 10.915]], "positions_angstrom": {"Nb1": [5.26, 10.96, 2.83], "Nb2": [8.76, 9.0, 11.28], "Nb3": [1.95, 8.01, 8.81], "Nb4": [6.69, 5.4, 1.23], "Nb5": [4.83, 7.76, 6.17], "Nb6": [0.37, 0.76, 4.22], "Nb7": [-0.12, 10.13, 8.88], "Nb8": [10.24, 8.6, 3.94], "Nb9": [6.65, 6.08, 8.39], "Nb10": [3.52, 9.68, 0.13], "Nb11": [10.43, 5.07, 1.25], "Nb12": [1.67, 3.04, 1.54], "Nb13": [6.79, 10.19, 5.58], "Nb14": [8.67, 8.37, 7.57], "Nb15": [6.38, 10.34, 8.86], "Nb16": [2.92, 10.44, 4.98], "Nb17": [6.58, 2.56, 7.84], "Nb18": [9.64, 4.57, 8.52], "Nb19": [7.45, 6.84, 4.54], "Nb20": [3.63, 2.32, 9.85], "Nb21": [2.87, 5.06, 4.37], "Nb22": [8.82, 2.01, 4.93], "Nb23": [5.5, 2.83, 3.35], "Nb24": [8.36, 11.47, 2.32], "Nb25": [11.1, 1.34, 9.71], "Nb26": [10.67, 5.27, 5.07], "Nb27": [3.59, 5.12, 7.64], "Nb28": [3.33, 1.75, 6.16], "Nb29": [3.07, 6.44, 1.17], "O30": [2.12, 3.67, 3.23], "O31": [10.57, 5.36, 3.07], "O32": [6.5, 6.59, 6.31], "O33": [5.41, 2.52, 9.53], "O34": [3.23, 4.17, 9.18], "O35": [8.13, 2.49, 6.68], "O36": [4.93, 9.71, 1.4], "O37": [3.04, 1.72, 8.12], "O38": [1.25, 2.47, 10.36], "O39": [4.11, 1.92, 4.41], "O40": [6.8, 0.62, 8.24], "O41": [-0.38, 12.03, 8.93], "O42": [7.72, 4.2, 8.6], "O43": [3.11, 11.46, 6.59], "O44": [9.39, 8.85, 9.34], "O45": [6.4, 5.88, 10.19], "O46": [10.06, 7.05, 0.84], "O47": [3.05, 3.86, 6.32], "O48": [1.02, 10.76, 4.89], "O49": [2.6, 4.69, 0.88], "O50": [3.16, 7.76, 10.23], "O51": [10.87, 7.31, 5.12], "O52": [7.07, 10.4, 3.59], "O53": [5.46, 1.19, 2.3], "O54": [9.95, 3.49, 4.77], "O55": [3.2, 8.7, 5.53], "O56": [7.1, 2.83, 4.18], "O57": [0.13, 9.07, 2.55], "O58": [0.27, 8.11, 9.55], "O59": [9.91, 10.48, 4.14], "O60": [1.52, 9.55, 7.83], "O61": [5.31, 2.24, 6.65], "O62": [1.63, 9.46, -0.65], "O63": [8.53, 4.79, 1.21], "O64": [10.33, 0.9, 5.34], "O65": [8.23, 8.64, 5.63], "O66": [2.51, 8.48, 1.42], "O67": [8.92, 9.64, 1.8], "O68": [7.43, 10.2, 10.33], "O69": [8.78, 7.67, 3.35], "O70": [0.76, 1.55, 2.6], "O71": [7.28, 0.09, 0.97], "O72": [0.87, 6.56, 0.96], "O73": [1.09, 5.4, 5.1], "O74": [6.99, 8.11, 8.61], "O75": [4.61, 4.4, 3.96], "O76": [5.0, 10.75, 4.81], "O77": [10.25, 2.72, 8.81], "O78": [8.63, 6.44, 7.97], "O79": [8.7, 5.75, 5.27], "O80": [7.81, 10.2, 7.48], "O81": [2.1, 6.42, 7.87], "O82": [5.89, 3.76, 1.67], "O83": [7.66, 0.34, 5.22], "O84": [1.57, 1.62, 5.44], "O85": [11.38, 3.4, 1.16], "O86": [4.6, 9.93, 9.5], "O87": [5.85, 8.23, 4.63], "O88": [6.75, 5.88, 3.15], "O89": [10.29, 5.29, 10.01], "O90": [3.28, 10.69, 3.16], "O91": [3.26, 12.01, 11.03], "O92": [10.66, 4.99, 7.04], "O93": [3.22, 2.21, 0.83], "O94": [5.49, 4.56, 7.73], "O95": [4.72, 6.9, 8.0], "O96": [9.01, 1.27, 3.03], "O97": [2.77, 6.39, 3.11], "O98": [7.49, 7.8, 11.74], "O99": [4.89, 6.36, 1.27], "O100": [3.78, 6.2, 5.74], "O101": [10.0, 0.47, 0.26], "O102": [10.79, 9.83, 10.94], "O103": [10.41, 9.2, 7.25], "O104": [5.49, 9.49, 6.96], "Pb105": [0.56, 8.46, 0.79]}}, "gap_in_hse06_ev": 4.24, "gap_in_r2scan_ev": 3.14, "levels": [{"charges": "0/−1", "above_valence_edge_in_hse06_ev": 1.86, "below_conduction_edge_in_hse06_ev": 2.38, "above_valence_edge_in_r2scan_ev": 0.67, "notes_on_hse06": ["Here a carrier lies mainly on the film's atoms beyond the defect's first neighbours at charge 0, in a trap that the film has anyway or that the defect made."]}, {"charges": "−1/−2", "above_valence_edge_in_hse06_ev": 2.18, "below_conduction_edge_in_hse06_ev": 2.06, "above_valence_edge_in_r2scan_ev": 1.65, "notes_on_hse06": ["Here neither charge is the lowest anywhere in the gap.", "Here a carrier lies mainly on the film's atoms beyond the defect's first neighbours at charge −2, in a trap that the film has anyway or that the defect made."]}, {"charges": "−2/−3", "above_valence_edge_in_hse06_ev": 1.32, "below_conduction_edge_in_hse06_ev": 2.92, "above_valence_edge_in_r2scan_ev": 0.64, "notes_on_hse06": ["Here a carrier lies mainly on the film's atoms beyond the defect's first neighbours at charge −2, in a trap that the film has anyway or that the defect made."]}, {"charges": "−1/−3", "above_valence_edge_in_hse06_ev": 1.75, "below_conduction_edge_in_hse06_ev": 2.49, "above_valence_edge_in_r2scan_ev": 1.14}, {"charges": "0/−3", "above_valence_edge_in_hse06_ev": 1.79, "below_conduction_edge_in_hse06_ev": 2.45, "above_valence_edge_in_r2scan_ev": 0.99, "notes_on_hse06": ["Here a carrier lies mainly on the film's atoms beyond the defect's first neighbours at charge 0, in a trap that the film has anyway or that the defect made."]}], "vertical_levels": [{"from_charge": "−1", "to_charge": "−2", "above_valence_edge_in_hse06_ev": 4.1, "below_conduction_edge_in_hse06_ev": 0.14}], "states_in_hse06": [{"charge": "0", "unpaired_electrons": 1, "carriers": "some trapped elsewhere in the film", "lowest_of_the_charges_tried_at_fermi_levels": "below 1.79 eV", "formation_energy_in_r2scan_ev": 8.35, "bonds_of_the_added_Pb": "O at 2.23, O at 2.50 Å", "new_bonds_between_anions": ["O49–O72 at 1.31 Å"], "atoms_with_most_spin": [{"atom": "O72", "spin": 0.51, "from_the_added_atom_angstrom": 4.7, "bonds": "O at 1.31, Nb at 2.24, Nb at 2.38 Å"}, {"atom": "O49", "spin": 0.47, "from_the_added_atom_angstrom": 5.7, "bonds": "O at 1.31, Nb at 2.17, Nb at 2.55 Å"}], "trapped_pairs": [{"what": "two holes, in a new bond", "mainly_on": [{"atom": "O49", "from_the_added_atom_angstrom": 5.7, "bonds": "O at 1.31, Nb at 2.17, Nb at 2.55 Å"}, {"atom": "O72", "from_the_added_atom_angstrom": 4.7, "bonds": "O at 1.31, Nb at 2.24, Nb at 2.38 Å"}]}], "other_minima": [{"uncorrected_energy_over_this_in_hse06_ev": 0.77, "unpaired_electrons": 1}, {"uncorrected_energy_over_this_in_hse06_ev": 1.04, "unpaired_electrons": 1}, {"uncorrected_energy_over_this_in_hse06_ev": 1.14, "unpaired_electrons": 1}], "unpaired_electrons_tried_in_either_method": [1], "starts": {"HSE06": 4, "r²SCAN": 20}, "largest_force_ev_per_angstrom": 0.047, "relaxed_positions_of_atoms_that_moved_over_0.15_angstrom": {"Nb1": [5.69, 11.22, 2.51], "Nb2": [9.17, 8.89, 11.25], "Nb4": [6.75, 5.72, 1.36], "Nb5": [5.05, 7.77, 6.2], "Nb6": [0.01, 0.98, 4.42], "Nb8": [10.39, 8.8, 5.11], "Nb9": [6.68, 5.91, 8.57], "Nb10": [3.36, 9.84, -0.2], "Nb11": [10.3, 5.07, 1.38], "Nb12": [1.41, 2.96, 1.76], "Nb13": [6.65, 10.23, 5.3], "Nb14": [8.53, 8.1, 7.57], "Nb15": [6.7, 10.25, 8.99], "Nb16": [2.11, 9.99, 5.49], "Nb17": [6.44, 2.38, 7.99], "Nb18": [9.52, 4.21, 8.73], "Nb19": [7.93, 6.96, 4.64], "Nb20": [3.32, 2.37, 9.66], "Nb22": [8.68, 2.06, 5.06], "Nb23": [5.51, 2.89, 3.17], "Nb24": [8.83, 11.34, 2.45], "Nb25": [11.02, 0.81, 9.54], "Nb26": [10.51, 5.08, 5.29], "Nb27": [3.69, 5.13, 7.52], "Nb28": [3.27, 1.77, 5.94], "Nb29": [3.19, 7.05, 1.32], "O30": [2.01, 3.87, 3.21], "O32": [7.04, 6.89, 6.56], "O33": [5.17, 2.39, 9.48], "O35": [7.99, 2.62, 6.63], "O36": [4.92, 10.25, 1.23], "O37": [2.96, 1.8, 7.94], "O38": [1.19, 2.03, 9.84], "O40": [7.0, 0.62, 8.33], "O41": [-0.35, 11.89, 8.38], "O42": [7.61, 3.92, 8.87], "O43": [2.82, 11.5, 6.43], "O44": [9.58, 8.58, 9.27], "O45": [6.27, 5.88, 10.3], "O46": [10.27, 6.93, 0.87], "O47": [3.04, 3.96, 6.18], "O48": [0.29, 10.97, 5.65], "O49": [2.12, 5.23, 0.84], "O50": [3.19, 7.93, 10.29], "O51": [9.78, 6.96, 6.02], "O52": [7.33, 10.31, 3.41], "O53": [5.33, 1.31, 2.1], "O54": [10.12, 3.27, 4.83], "O55": [3.41, 8.7, 5.91], "O56": [7.17, 2.66, 3.93], "O57": [0.65, 8.65, 4.77], "O58": [0.42, 7.89, 9.38], "O59": [10.15, 10.39, 3.9], "O60": [1.38, 9.38, 7.48], "O61": [5.22, 2.06, 6.75], "O62": [1.77, 9.56, -1.2], "O64": [10.15, 0.86, 5.72], "O65": [8.22, 8.89, 5.64], "O66": [2.75, 8.88, 1.42], "O67": [9.17, 9.52, 1.73], "O68": [7.7, 10.2, 10.45], "O69": [9.37, 7.79, 3.76], "O70": [0.95, 1.34, 2.58], "O71": [7.74, 0.44, 1.17], "O72": [1.19, 6.13, 0.93], "O73": [0.97, 5.59, 5.09], "O74": [7.01, 8.09, 8.76], "O75": [4.46, 4.43, 3.81], "O76": [5.12, 10.69, 4.3], "O77": [10.02, 2.3, 8.94], "O78": [8.6, 6.16, 8.39], "O79": [8.48, 5.23, 4.87], "O80": [8.03, 10.1, 7.74], "O81": [2.33, 6.46, 7.83], "O82": [5.89, 4.01, 1.72], "O84": [1.49, 1.87, 5.23], "O85": [11.26, 3.31, 1.31], "O86": [4.74, 10.11, 9.48], "O87": [6.03, 8.06, 4.66], "O88": [6.97, 6.32, 3.08], "O89": [10.29, 4.92, 10.14], "O90": [2.33, 10.55, 3.82], "O91": [2.9, 12.11, 11.05], "O92": [10.45, 4.57, 7.14], "O93": [2.78, 2.55, 0.59], "O95": [4.91, 6.82, 7.94], "O96": [9.7, 1.08, 3.25], "O97": [2.75, 6.58, 3.12], "O98": [7.69, 7.79, 11.54], "O99": [4.94, 6.73, 1.36], "O100": [3.97, 6.21, 5.66], "O101": [10.38, 0.32, 0.46], "O102": [10.71, 10.29, 10.56], "O103": [10.28, 9.05, 7.1], "O104": [5.67, 9.54, 6.82], "Pb105": [0.9, 10.67, 2.11]}}, {"charge": "−1", "unpaired_electrons": 0, "formation_energy_in_r2scan_ev": 9.02, "correction_included_in_hse06_ev": 0.02, "bonds_of_the_added_Pb": "O at 2.05, O at 2.10, O at 2.12, O at 2.14, O at 2.23, O at 2.33 Å", "other_minima": [{"uncorrected_energy_over_this_in_hse06_ev": -0.44, "unpaired_electrons": 0, "carriers": "some trapped elsewhere in the film"}], "unpaired_electrons_tried_in_either_method": [0], "starts": {"HSE06": 2, "r²SCAN": 16}, "largest_force_ev_per_angstrom": 0.036, "relaxed_positions_of_atoms_that_moved_over_0.15_angstrom": {"Nb7": [-0.13, 10.15, 8.72], "Nb8": [10.26, 8.56, 4.22], "Nb18": [9.66, 4.12, 8.6], "Nb25": [11.1, 0.82, 9.73], "Nb26": [10.66, 5.16, 5.18], "O36": [4.95, 9.88, 1.36], "O38": [1.26, 2.02, 10.06], "O41": [-0.35, 11.97, 8.5], "O46": [10.0, 7.19, 0.78], "O50": [3.05, 7.64, 10.19], "O51": [10.84, 7.13, 5.28], "O57": [0.13, 9.11, 2.87], "O58": [0.15, 7.97, 9.29], "O62": [1.57, 9.36, -0.78], "O63": [8.55, 5.0, 1.18], "O66": [2.67, 8.5, 1.4], "O77": [10.18, 2.33, 8.9], "O89": [10.24, 4.99, 10.01], "O92": [10.55, 4.71, 7.06], "O93": [3.0, 2.18, 0.74], "O98": [7.36, 7.93, 11.71], "O101": [10.08, 0.48, 0.43], "O102": [10.73, 10.34, 10.73], "Pb105": [0.5, 8.68, 0.9]}}, {"charge": "−2", "unpaired_electrons": 1, "carriers": "some trapped elsewhere in the film", "formation_energy_in_r2scan_ev": 10.66, "correction_included_in_hse06_ev": 0.07, "bonds_of_the_added_Pb": "O at 2.26, O at 2.27, O at 2.50 Å", "atoms_with_most_spin": [{"atom": "O72", "spin": 0.79, "from_the_added_atom_angstrom": 3.5, "bonds": "Nb at 2.07, Nb at 2.16 Å"}, {"atom": "O49", "spin": 0.17, "from_the_added_atom_angstrom": 5.2, "bonds": "Nb at 1.81, Nb at 2.15 Å"}], "other_minima": [{"uncorrected_energy_over_this_in_hse06_ev": 0.07, "unpaired_electrons": 1}, {"uncorrected_energy_over_this_in_hse06_ev": 0.57, "unpaired_electrons": 1, "carriers": "on or beside the defect"}, {"uncorrected_energy_over_this_in_hse06_ev": 1.32, "unpaired_electrons": 1}], "unpaired_electrons_tried_in_either_method": [1], "starts": {"HSE06": 4, "r²SCAN": 21}, "largest_force_ev_per_angstrom": 0.031, "relaxed_positions_of_atoms_that_moved_over_0.15_angstrom": {"Nb1": [5.57, 11.18, 2.66], "Nb2": [9.06, 8.94, 11.24], "Nb4": [6.74, 5.69, 1.35], "Nb5": [5.0, 7.76, 6.22], "Nb6": [0.0, 1.0, 4.32], "Nb8": [10.34, 8.85, 5.14], "Nb9": [6.68, 5.9, 8.55], "Nb10": [3.31, 9.67, -0.12], "Nb11": [10.43, 5.17, 1.41], "Nb12": [1.54, 3.1, 1.76], "Nb13": [6.67, 10.25, 5.44], "Nb14": [8.52, 8.09, 7.57], "Nb15": [6.6, 10.27, 8.95], "Nb16": [2.13, 10.02, 5.48], "Nb17": [6.42, 2.4, 7.98], "Nb18": [9.53, 4.2, 8.73], "Nb19": [7.88, 6.97, 4.61], "Nb20": [3.33, 2.24, 9.69], "Nb21": [2.82, 5.27, 4.38], "Nb22": [8.7, 2.1, 5.08], "Nb23": [5.51, 2.95, 3.24], "Nb24": [8.74, 11.37, 2.46], "Nb25": [11.0, 0.81, 9.59], "Nb26": [10.51, 5.14, 5.31], "Nb28": [3.22, 1.8, 5.95], "Nb29": [3.06, 6.58, 1.12], "O30": [2.08, 3.82, 3.37], "O32": [7.02, 6.88, 6.55], "O33": [5.19, 2.35, 9.49], "O35": [8.02, 2.63, 6.68], "O36": [4.76, 10.19, 1.4], "O37": [2.97, 1.72, 7.95], "O38": [1.17, 2.05, 9.8], "O41": [-0.37, 11.91, 8.38], "O42": [7.61, 3.93, 8.88], "O43": [2.85, 11.48, 6.4], "O44": [9.52, 8.66, 9.25], "O46": [10.22, 7.09, 0.9], "O48": [0.3, 10.96, 5.55], "O49": [2.57, 4.84, 1.0], "O51": [9.82, 6.99, 6.05], "O52": [7.26, 10.34, 3.53], "O53": [5.31, 1.3, 2.21], "O54": [10.11, 3.35, 4.84], "O55": [3.32, 8.62, 5.92], "O56": [7.16, 2.73, 4.02], "O57": [0.57, 8.65, 4.6], "O58": [0.29, 7.84, 9.25], "O59": [9.99, 10.43, 3.97], "O60": [1.31, 9.38, 7.42], "O61": [5.22, 2.09, 6.73], "O62": [1.7, 9.47, -1.22], "O63": [8.54, 4.97, 1.26], "O64": [10.16, 0.91, 5.67], "O65": [8.19, 8.85, 5.63], "O66": [2.64, 8.63, 1.36], "O67": [9.05, 9.57, 1.74], "O68": [7.68, 10.28, 10.36], "O69": [9.33, 7.81, 3.76], "O71": [7.62, 0.35, 1.2], "O72": [0.92, 6.41, 0.89], "O73": [0.99, 5.66, 5.12], "O74": [7.01, 8.08, 8.76], "O76": [5.08, 10.69, 4.47], "O77": [9.99, 2.29, 8.93], "O78": [8.61, 6.17, 8.37], "O79": [8.48, 5.28, 4.89], "O80": [7.88, 10.11, 7.6], "O81": [2.29, 6.39, 7.82], "O82": [6.02, 3.94, 1.72], "O84": [1.47, 1.82, 5.29], "O85": [11.35, 3.42, 1.34], "O86": [4.75, 9.98, 9.6], "O87": [5.98, 8.08, 4.7], "O88": [6.91, 6.35, 3.08], "O89": [10.27, 4.9, 10.14], "O90": [2.33, 10.43, 3.75], "O91": [2.9, 11.97, 10.95], "O92": [10.47, 4.6, 7.15], "O93": [2.79, 2.3, 0.62], "O95": [4.9, 6.79, 7.96], "O96": [9.59, 1.14, 3.25], "O97": [2.77, 6.56, 3.12], "O98": [7.6, 7.88, 11.55], "O100": [4.0, 6.15, 5.7], "O101": [10.27, 0.38, 0.47], "O102": [10.68, 10.33, 10.58], "O103": [10.21, 9.14, 7.09], "Pb105": [0.81, 9.58, 2.29]}}, {"charge": "−3", "unpaired_electrons": 0, "carriers": "on or beside the defect", "lowest_of_the_charges_tried_at_fermi_levels": "above 1.79 eV", "formation_energy_in_r2scan_ev": 11.31, "correction_included_in_hse06_ev": 0.13, "bonds_of_the_added_Pb": "O at 2.29, O at 2.34, O at 2.49 Å", "unpaired_electrons_tried_in_either_method": [0, 2], "starts": {"HSE06": 1, "r²SCAN": 33}, "largest_force_ev_per_angstrom": 0.035, "relaxed_positions_of_atoms_that_moved_over_0.15_angstrom": {"Nb1": [5.58, 11.21, 2.69], "Nb2": [8.88, 9.0, 11.18], "Nb4": [6.81, 5.67, 1.35], "Nb5": [4.98, 7.78, 6.21], "Nb6": [0.01, 1.03, 4.29], "Nb8": [10.36, 8.89, 5.12], "Nb9": [6.69, 5.95, 8.56], "Nb10": [3.32, 9.68, -0.05], "Nb11": [10.59, 5.25, 1.39], "Nb12": [1.62, 3.14, 1.74], "Nb13": [6.7, 10.26, 5.47], "Nb14": [8.53, 8.11, 7.53], "Nb16": [2.11, 9.99, 5.35], "Nb17": [6.4, 2.47, 7.95], "Nb18": [9.53, 4.22, 8.76], "Nb19": [7.89, 7.0, 4.59], "Nb20": [3.35, 2.24, 9.68], "Nb21": [2.81, 5.25, 4.43], "Nb22": [8.71, 2.1, 5.1], "Nb23": [5.52, 2.98, 3.28], "Nb24": [8.75, 11.4, 2.46], "Nb25": [11.02, 0.83, 9.6], "Nb26": [10.49, 5.16, 5.33], "Nb28": [3.22, 1.75, 5.93], "O30": [2.14, 3.81, 3.4], "O32": [7.04, 6.92, 6.54], "O33": [5.21, 2.38, 9.47], "O35": [8.03, 2.63, 6.71], "O36": [4.81, 10.24, 1.4], "O37": [2.99, 1.72, 7.94], "O38": [1.19, 2.06, 9.79], "O41": [-0.35, 11.92, 8.39], "O42": [7.62, 3.96, 8.89], "O43": [2.82, 11.48, 6.37], "O44": [9.49, 8.71, 9.22], "O48": [0.32, 10.98, 5.5], "O49": [2.66, 4.77, 1.03], "O51": [9.81, 7.02, 6.07], "O52": [7.27, 10.39, 3.56], "O53": [5.33, 1.32, 2.22], "O54": [10.12, 3.37, 4.86], "O55": [3.32, 8.61, 5.88], "O56": [7.18, 2.76, 4.06], "O57": [0.6, 8.63, 4.7], "O58": [0.25, 7.79, 9.3], "O59": [9.98, 10.46, 3.96], "O60": [1.32, 9.41, 7.54], "O62": [1.65, 9.42, -1.06], "O63": [8.57, 5.08, 1.27], "O64": [10.18, 0.93, 5.67], "O65": [8.23, 8.87, 5.58], "O66": [2.77, 8.62, 1.39], "O68": [7.63, 10.37, 10.26], "O69": [9.39, 7.81, 3.75], "O71": [7.64, 0.4, 1.22], "O72": [0.87, 6.71, 1.22], "O73": [0.98, 5.67, 5.13], "O76": [5.1, 10.72, 4.51], "O77": [10.01, 2.31, 8.95], "O78": [8.61, 6.2, 8.37], "O79": [8.49, 5.3, 4.91], "O81": [2.27, 6.4, 7.81], "O82": [6.03, 3.95, 1.74], "O84": [1.46, 1.85, 5.29], "O85": [11.44, 3.49, 1.29], "O86": [4.73, 9.91, 9.61], "O87": [5.99, 8.13, 4.71], "O88": [6.94, 6.39, 3.09], "O89": [10.28, 4.93, 10.16], "O90": [2.41, 10.41, 3.71], "O91": [2.95, 12.0, 10.93], "O92": [10.48, 4.63, 7.17], "O93": [2.8, 2.25, 0.62], "O95": [4.9, 6.82, 7.97], "O96": [9.59, 1.18, 3.26], "O97": [2.8, 6.54, 3.18], "O98": [7.43, 7.97, 11.54], "O100": [4.03, 6.15, 5.71], "O101": [10.29, 0.42, 0.48], "O102": [10.66, 10.37, 10.59], "O103": [10.22, 9.18, 7.07], "Pb105": [0.51, 8.84, 1.96]}}], "notes_on_the_results": {"warnings": ["A later check found that this learned potential's quench tends to leave Nb₂O₅ too open. We haven't tested how that affects the defects."]}}